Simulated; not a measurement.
{"series": "Ions by the loss of H from GaH₃₋ₙ(NH2)ₙ, in the gas", "what_changes": "the number of H ligands that NH2 replaces, n", "about": "These values are gathered from the members' own records, and the series may have further members that aren't given here. A pair of members is compared in the methods that have both. The methods disagree on it if two put it in opposite orders, each by more than any stated margin, and it's otherwise too close to tell if one is within that margin. Signs are counted likewise. A percentage is null where the mean size is within the margin. Agreement between methods doesn't show that they're right.", "quantities": [{"quantity": "the threshold at 0 K of dissociative attachment, with the electron on what is lost, in eV", "methods_and_checks": ["A threshold is the least energy that an electron has to bring for the parts at rest, with no barrier or resonance calculated, and a negative one means that the step gives out energy. Single points in PySCF, in a triple-zeta basis with diffuse functions (quadruple zeta for CCSD(T)), on ωB97X-D3(BJ) structures, with a shared spin–orbit shift and, unless the value is vertical, zero-point energy. A member may never have been made. Each ion has the lowest form that any start reached. Other isomers weren't searched for, and may lie lower. Thresholds of attachment aren't checked against measurements."], "members": [{"member": "e⁻ + GaH3 → GaH2 + H⁻", "ωB97M-V": 2.64, "PBE0-D3(BJ)": 2.69, "r²SCAN-D4": 2.63, "B2GP-PLYP-D3(BJ)": 2.85, "CCSD(T)": 2.72}, {"member": "e⁻ + GaH2(NH2) → GaH(NH2) + H⁻", "ωB97M-V": 2.71, "PBE0-D3(BJ)": 2.75, "r²SCAN-D4": 2.69, "B2GP-PLYP-D3(BJ)": 2.9, "CCSD(T)": 2.78}, {"member": "e⁻ + GaH(NH2)2 → Ga(NH2)2 + H⁻", "ωB97M-V": 2.79, "PBE0-D3(BJ)": 2.82, "r²SCAN-D4": 2.74, "B2GP-PLYP-D3(BJ)": 2.98, "CCSD(T)": 2.87}], "agreement": {"margin": 0.05, "all methods": {"on_each_member's_sign": {"agree": 3, "disagree": 0}, "on_each_pair's_order": {"agree": 1, "disagree": 0, "too_close_to_tell": 2}}, "PBE0-D3(BJ) against ωB97M-V": {"on_each_member's_sign": {"agree": 3, "disagree": 0}, "on_each_pair's_order": {"agree": 3, "disagree": 0}, "mean_difference": 0.04, "mean_absolute_difference_as_percent_of_the_mean_size": 1.5, "mean_absolute_difference_in_changes_between_members_as_percent_of_their_mean_size": 13.3}, "r²SCAN-D4 against ωB97M-V": {"on_each_member's_sign": {"agree": 3, "disagree": 0}, "on_each_pair's_order": {"agree": 2, "disagree": 0, "too_close_to_tell": 1}, "mean_difference": -0.0267, "mean_absolute_difference_as_percent_of_the_mean_size": 1.0, "mean_absolute_difference_in_changes_between_members_as_percent_of_their_mean_size": 26.7}, "B2GP-PLYP-D3(BJ) against ωB97M-V": {"on_each_member's_sign": {"agree": 3, "disagree": 0}, "on_each_pair's_order": {"agree": 2, "disagree": 0, "too_close_to_tell": 1}, "mean_difference": 0.197, "mean_absolute_difference_as_percent_of_the_mean_size": 7.2, "mean_absolute_difference_in_changes_between_members_as_percent_of_their_mean_size": 13.3}, "CCSD(T) against ωB97M-V": {"on_each_member's_sign": {"agree": 3, "disagree": 0}, "on_each_pair's_order": {"agree": 3, "disagree": 0}, "mean_difference": 0.0767, "mean_absolute_difference_as_percent_of_the_mean_size": 2.8, "mean_absolute_difference_in_changes_between_members_as_percent_of_their_mean_size": 6.7}}}, {"quantity": "the threshold at 0 K of dissociative ionisation, in eV", "methods_and_checks": ["A threshold is the least energy that an electron has to bring for the parts at rest, with no barrier or resonance calculated, and a negative one means that the step gives out energy. Single points in PySCF, in a triple-zeta basis with diffuse functions (quadruple zeta for CCSD(T)), on ωB97X-D3(BJ) structures, with a shared spin–orbit shift and, unless the value is vertical, zero-point energy. A member may never have been made. Each ion has the lowest form that any start reached. Other isomers weren't searched for, and may lie lower. The check that follows covers only the members that are marked as within it. On 16 measured thresholds of dissociative ionisation (of halomethanes, three hydrides and three carbonyls), ωB97M-V is off by a mean of 0.25 eV (2.1%), which passes the limit of 3% that was set beforehand, as do its trends."], "members": [{"member": "e⁻ + GaH3 → GaH2⁺ + H + 2 e⁻", "ωB97M-V": 10.36, "PBE0-D3(BJ)": 10.32, "r²SCAN-D4": 10.47, "B2GP-PLYP-D3(BJ)": 10.31, "CCSD(T)": 10.44}, {"member": "e⁻ + GaH2(NH2) → GaH(NH2)⁺ + H + 2 e⁻", "ωB97M-V": 10.22, "PBE0-D3(BJ)": 10.15, "r²SCAN-D4": 10.29, "B2GP-PLYP-D3(BJ)": 10.17, "CCSD(T)": 10.32}, {"member": "e⁻ + GaH(NH2)2 → Ga(NH2)2⁺ + H + 2 e⁻", "ωB97M-V": 10.13, "PBE0-D3(BJ)": 10.03, "r²SCAN-D4": 10.17, "B2GP-PLYP-D3(BJ)": 10.08, "CCSD(T)": 10.23}], "agreement": {"margin": 0.05, "all methods": {"on_each_member's_sign": {"agree": 3, "disagree": 0}, "on_each_pair's_order": {"agree": 3, "disagree": 0}}, "PBE0-D3(BJ) against ωB97M-V": {"on_each_member's_sign": {"agree": 3, "disagree": 0}, "on_each_pair's_order": {"agree": 3, "disagree": 0}, "mean_difference": -0.07, "mean_absolute_difference_as_percent_of_the_mean_size": 0.7, "mean_absolute_difference_in_changes_between_members_as_percent_of_their_mean_size": 26.1}, "r²SCAN-D4 against ωB97M-V": {"on_each_member's_sign": {"agree": 3, "disagree": 0}, "on_each_pair's_order": {"agree": 3, "disagree": 0}, "mean_difference": 0.0733, "mean_absolute_difference_as_percent_of_the_mean_size": 0.7, "mean_absolute_difference_in_changes_between_members_as_percent_of_their_mean_size": 30.4}, "B2GP-PLYP-D3(BJ) against ωB97M-V": {"on_each_member's_sign": {"agree": 3, "disagree": 0}, "on_each_pair's_order": {"agree": 3, "disagree": 0}, "mean_difference": -0.05, "mean_absolute_difference_as_percent_of_the_mean_size": 0.5, "mean_absolute_difference_in_changes_between_members_as_percent_of_their_mean_size": 0.0}, "CCSD(T) against ωB97M-V": {"on_each_member's_sign": {"agree": 3, "disagree": 0}, "on_each_pair's_order": {"agree": 3, "disagree": 0}, "mean_difference": 0.0933, "mean_absolute_difference_as_percent_of_the_mean_size": 0.9, "mean_absolute_difference_in_changes_between_members_as_percent_of_their_mean_size": 8.7}}}, {"quantity": "the threshold at 0 K of dissociative attachment, with the electron on what remains, in eV", "methods_and_checks": ["A threshold is the least energy that an electron has to bring for the parts at rest, with no barrier or resonance calculated, and a negative one means that the step gives out energy. Single points in PySCF, in a triple-zeta basis with diffuse functions (quadruple zeta for CCSD(T)), on ωB97X-D3(BJ) structures, with a shared spin–orbit shift and, unless the value is vertical, zero-point energy. A member may never have been made. Each ion has the lowest form that any start reached. Other isomers weren't searched for, and may lie lower. Thresholds of attachment aren't checked against measurements."], "members": [{"member": "e⁻ + GaH3 → GaH2⁻ + H", "ωB97M-V": 2.22, "PBE0-D3(BJ)": 2.16, "r²SCAN-D4": 2.21, "B2GP-PLYP-D3(BJ)": 2.28, "CCSD(T)": 2.25}, {"member": "e⁻ + GaH2(NH2) → GaH(NH2)⁻ + H", "ωB97M-V": 2.25, "PBE0-D3(BJ)": 2.22, "r²SCAN-D4": 2.26, "B2GP-PLYP-D3(BJ)": 2.29, "CCSD(T)": 2.28}, {"member": "e⁻ + GaH(NH2)2 → Ga(NH2)2⁻ + H", "ωB97M-V": 2.09, "PBE0-D3(BJ)": 2.06, "r²SCAN-D4": 2.07, "B2GP-PLYP-D3(BJ)": 2.08, "CCSD(T)": 2.09}], "agreement": {"margin": 0.05, "all methods": {"on_each_member's_sign": {"agree": 3, "disagree": 0}, "on_each_pair's_order": {"agree": 2, "disagree": 0, "too_close_to_tell": 1}}, "PBE0-D3(BJ) against ωB97M-V": {"on_each_member's_sign": {"agree": 3, "disagree": 0}, "on_each_pair's_order": {"agree": 2, "disagree": 0, "too_close_to_tell": 1}, "mean_difference": -0.04, "mean_absolute_difference_as_percent_of_the_mean_size": 1.8, "mean_absolute_difference_in_changes_between_members_as_percent_of_their_mean_size": 18.8}, "r²SCAN-D4 against ωB97M-V": {"on_each_member's_sign": {"agree": 3, "disagree": 0}, "on_each_pair's_order": {"agree": 2, "disagree": 0, "too_close_to_tell": 1}, "mean_difference": -0.00667, "mean_absolute_difference_as_percent_of_the_mean_size": 0.6, "mean_absolute_difference_in_changes_between_members_as_percent_of_their_mean_size": 18.7}, "B2GP-PLYP-D3(BJ) against ωB97M-V": {"on_each_member's_sign": {"agree": 3, "disagree": 0}, "on_each_pair's_order": {"agree": 2, "disagree": 0, "too_close_to_tell": 1}, "mean_difference": 0.03, "mean_absolute_difference_as_percent_of_the_mean_size": 1.7, "mean_absolute_difference_in_changes_between_members_as_percent_of_their_mean_size": 43.7}, "CCSD(T) against ωB97M-V": {"on_each_member's_sign": {"agree": 3, "disagree": 0}, "on_each_pair's_order": {"agree": 2, "disagree": 0, "too_close_to_tell": 1}, "mean_difference": 0.02, "mean_absolute_difference_as_percent_of_the_mean_size": 0.9, "mean_absolute_difference_in_changes_between_members_as_percent_of_their_mean_size": 18.7}}}]}